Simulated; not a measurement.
{"film": "organosilicate glass (SiCOH) with one methyl group to each Si", "guest": "Ag", "method": "Plane-wave PAW DFT in our DFT code, at Γ, in fixed periodic cells with one added atom of the guest. Many starts were proposed by a learned potential, and r²SCAN found every structure here, with a cutoff of 330 eV, coarse grids and a held total spin. Energies are single points at those structures, with a free spin and the program's search for lower electronic states, in r²SCAN, r²SCAN+rVV10 and PBEsol at 570 eV, and in HSE06 and DD-PBE0 at 510 eV. (The cutoffs are smooth, and the program's warnings quote their upper ends, 10% higher.) Another method may prefer another site, spin or path than r²SCAN's. DD-PBE0 is PBE0 with 1/ε∞ of exact exchange, here 0.47. A full shell with a wide gap was tested for a magnetic state only in r²SCAN. There is no spin–orbit coupling, and no thermal or zero-point term. A cell's highest filled and lowest empty Kohn–Sham levels are given where they lie at the guest, shifted for its images, which can put them outside the gap.", "cells": "The film is modelled by 5 periodic cells, with no surface, which were chosen from 12 for a low energy and a wide gap. Each was built from chosen groups, with no dangling bond, by Wooten, Winer and Weaire's bond switching on our own rough springs, at a chosen 1.3 g/cm³, so its chemistry is assumed, and a deposited film has more defects. The learned potential PET-MAD-S 1.6 then relaxed each, with or without a brief anneal, and kept whichever of 70 or more local disturbances lowered it, and r²SCAN+rVV10 relaxed it to zero stress. This record uses 3 of them.", "check_against_measurements": "We found no measured energy of solution or charge level to check these against. Ten ions' bonds in silica, two silicate glasses and As₂Se₃ were a mean of 3.7% from those in X-ray absorption, and mostly too long, which missed our mark of 3%. The measured ions have compensating charges nearby, which these lack, and six are in a glass of another composition.", "known_errors": "Cells scatter by a median 0.14 eV, and in 10 trials another seed's first search moved the stablest energy by a mean of 0.15 eV (each about 6% of a typical one), and at worst by 0.65 eV. In cells four times as large, 9 energies at charge +1 moved by a mean of 0.02 eV (about 1%), 16 at +2 by 0.10 eV (2%), and 10 at higher charges by 0.25 eV (5%), and at worst by 0.53 eV. About a tenth of charged sites have a potential that is centred away from the guest, and can be further off. VASP's r²SCAN, at the same structures, differed from 21 energies of solution by a mean of 0.04 eV (1.5%). A search twice as hard found a site over 0.1 eV lower for 16 of 81 charges, and ended that much higher for 3. Real films have rarer and deeper sites, and other defects, than a few small cells do, and their density may differ.", "film_alone": {"atoms_in_a_cell": {"Si": 22, "C": 22, "O": 33, "H": 66}, "density_g_per_cm3": 1.5, "r²SCAN_permittivity_at_Γ_as_a_median_of_three_cells": {"static": 3.07, "optical": 2.14}, "gap_at_Γ_eV": {"r²SCAN": 6.06, "r²SCAN+rVV10": 5.91, "PBEsol": 5.47, "HSE06": 6.88, "DD-PBE0": 9.55}}, "definitions": "An energy of solution is that of moving one atom from its own crystal (fcc Ag, relaxed in each semilocal method on a dense mesh), or from the vacuum, to the lowest site found in a cell. Any electrons go to or from the middle of that method's gap. A real contact sets another Fermi level, and each eV higher adds the charge × 1 eV, so a negative energy needn't mean that the metal dissolves. A charge is the whole cell's, and needn't be the guest's oxidation state. Its images are corrected by Kumagai and Oba's scheme. Charges from −1 to +2 were tried. A learned potential relaxed over 100 starts in a cell, in its voids and its bonds, and at each charge r²SCAN relaxed the lowest few and some others. The guest replaces no atom, so a slow reaction with the film could end lower. A charge has values only if r²SCAN leaves no loose electron, hole or spin in the film in at least half of the cells, though the film's own bonds may take up or give a pair of electrons. A level under 0 or over the gap lies in a band. Two of the film's atoms count as bonded up to 0.33 Å over their covalent radii's sum, unless both are Si, Ge, B or P and they share two or more N, O or C neighbours. A bond is listed as broken or made only if their distance also changes by over 0.5 Å, and a metal's contacts with metals, Si or Ge aren't listed.", "stablest_charge_at_mid-gap": {"r²SCAN": "+1", "r²SCAN+rVV10": "+1", "PBEsol": "+1", "HSE06": "+1", "DD-PBE0": "+1"}, "its_mean_energy_of_solution_eV": {"from_its_crystal": {"r²SCAN": 2.24, "r²SCAN+rVV10": 2.17, "PBEsol": 2.47}, "from_the_free_atom": {"r²SCAN": -0.63, "r²SCAN+rVV10": -1.0, "PBEsol": -0.62, "HSE06": -0.38, "DD-PBE0": -0.79}}, "references'_moments_μB": {"the_free_atom": 1.0}, "mean_charge_levels_over_the_valence_edge_eV": {"r²SCAN": {"+2/+1": -1.11, "+1/0": 3.38, "0/−1": 4.25}, "r²SCAN+rVV10": {"+2/+1": -1.09, "+1/0": 3.41, "0/−1": 4.23}, "PBEsol": {"+2/+1": -1.11, "+1/0": 3.12, "0/−1": 3.63}, "HSE06": {"+2/+1": -0.9, "+1/0": 3.9, "0/−1": 5.07}, "DD-PBE0": {"+2/+1": 0.3, "+1/0": 5.71, "0/−1": 6.88}}, "methods_agree_on": {"the_stablest_charge": true, "the_sign_from_its_crystal": true, "the_sign_from_the_free_atom": true}, "by_charge": {"−1": {"mean_from_its_crystal_eV": {"r²SCAN": 3.82, "r²SCAN+rVV10": 3.9, "PBEsol": 3.75}, "mean_from_the_free_atom_eV": {"r²SCAN": 0.95, "r²SCAN+rVV10": 0.73, "PBEsol": 0.66, "HSE06": 1.72, "DD-PBE0": 2.24}, "r²SCAN_lowest_sites": {"cell 1": {"from_its_crystal_eV": 3.92, "charge_correction_in_that_eV": 0.56, "film's_bonds_changed": {"broken": {"C–H": 1}}, "neighbours_Å": "H 1.66, C 2.15", "guest's_Bader_charge_e": 0.1, "cell's_moment_μB": 0, "highest_filled_level": {"over_the_film's_valence_edge_eV": 3.64, "share_on_the_guest": 0.57}, "atoms_within_3.6_Å_of_the_guest_xyz": "H 1.14 -0.65 -1.01; C -1.50 0.89 1.25; H 0.63 -2.27 1.18; H -2.39 1.01 0.61; H -1.15 1.88 1.54; H -0.27 2.73 -0.75; H -1.80 1.55 -1.89; H 1.10 1.78 -2.27; H 2.77 -1.55 0.29; Si -1.90 -0.14 2.66"}, "cell 2": {"from_its_crystal_eV": 3.77, "charge_correction_in_that_eV": 0.58, "film's_bonds_changed": {"broken": {"C–H": 1}}, "neighbours_Å": "H 1.65, C 2.15", "guest's_Bader_charge_e": 0.1, "cell's_moment_μB": 0, "highest_filled_level": {"over_the_film's_valence_edge_eV": 3.5, "share_on_the_guest": 0.48}, "atoms_within_3.6_Å_of_the_guest_xyz": "H 0.30 -1.18 -1.11; C -0.41 1.52 1.46; H 0.24 -1.50 2.06; H 2.47 0.47 -0.62; H -1.22 1.11 2.07; H -0.79 2.41 0.96; H -1.40 0.63 -2.25; H 1.06 0.14 -2.71; Si 1.04 1.93 2.43; H -3.27 -0.97 -0.39; H -1.04 2.80 -1.81; H -2.00 -2.38 1.66; H -3.45 0.72 0.01; C 3.33 1.12 -0.43; H -1.20 -3.07 -1.34; H -0.40 -3.57 0.13"}, "cell 3": {"from_its_crystal_eV": 3.78, "charge_correction_in_that_eV": 0.56, "film's_bonds_changed": {"broken": {"Si–C": 1}}, "neighbours_Å": "C 2.14, Si 2.39", "guest's_Bader_charge_e": -0.05, "cell's_moment_μB": 0, "highest_filled_level": {"over_the_film's_valence_edge_eV": 3.74, "share_on_the_guest": 0.18}, "atoms_within_3.6_Å_of_the_guest_xyz": "C -0.68 -2.03 -0.13; Si 0.55 2.32 -0.16; H -1.75 -2.09 0.06; H -0.51 -2.46 -1.12; H -1.36 -0.19 -2.40; H 2.17 -1.67 0.45; H -0.20 -2.71 0.59; H 2.14 -0.85 -1.87; H -2.87 1.06 0.23; H -1.29 -1.64 2.50; H 3.05 -0.42 1.30; O 1.35 2.70 -1.59; O -0.80 3.32 -0.26; C 3.04 -1.49 1.08"}}}, "0": {"mean_from_its_crystal_eV": {"r²SCAN": 2.6, "r²SCAN+rVV10": 2.62, "PBEsol": 2.85}, "mean_from_the_free_atom_eV": {"r²SCAN": -0.27, "r²SCAN+rVV10": -0.55, "PBEsol": -0.24, "HSE06": 0.09, "DD-PBE0": 0.14}, "r²SCAN_lowest_sites": {"cell 1": {"from_its_crystal_eV": 2.56, "film's_bonds_changed": "none", "neighbours_Å": "none (the nearest is H at 2.85)", "guest's_Bader_charge_e": 0.1, "cell's_moment_μB": 1.0, "guest's_Hirshfeld_moment_μB": 0.65, "highest_filled_level": {"over_the_film's_valence_edge_eV": 3.25, "share_on_the_guest": 0.56}, "lowest_empty_level": {"over_the_film's_valence_edge_eV": 4.32, "share_on_the_guest": 0.53}, "atoms_within_3.6_Å_of_the_guest_xyz": "H -1.72 -2.04 -1.02; H -0.35 -1.93 2.12; O 2.22 -1.31 -1.32; H -1.65 1.53 1.84; O 2.43 1.27 -1.27; H -2.92 0.48 -0.64; O 2.68 1.08 1.34; H -1.28 1.44 -2.61; H 0.35 2.11 -2.64; H 0.33 0.72 3.32; Si 2.70 2.12 0.09; O 1.46 3.16 0.25"}, "cell 2": {"from_its_crystal_eV": 2.65, "film's_bonds_changed": "none", "neighbours_Å": "none (the nearest is H at 2.38)", "guest's_Bader_charge_e": 0.09, "cell's_moment_μB": 1.0, "guest's_Hirshfeld_moment_μB": 0.64, "highest_filled_level": {"over_the_film's_valence_edge_eV": 3.14, "share_on_the_guest": 0.54}, "lowest_empty_level": {"over_the_film's_valence_edge_eV": 4.19, "share_on_the_guest": 0.51}, "atoms_within_3.6_Å_of_the_guest_xyz": "H -1.10 -1.94 -0.83; H 2.48 -1.41 0.45; H -0.18 2.93 -0.01; H -1.63 2.31 0.79; H 0.93 -1.26 2.51; O 1.41 -0.71 -2.53; H -0.13 2.48 1.70; H 2.39 1.41 1.46; H 0.68 -3.04 0.33; C -0.75 2.94 0.92; O -0.59 0.90 -3.03; H -2.12 -1.29 -2.11; C -1.86 -2.21 -1.58; Si 2.91 -0.61 -1.87; C 3.12 -1.70 -0.39"}, "cell 3": {"from_its_crystal_eV": 2.58, "film's_bonds_changed": "none", "neighbours_Å": "none (the nearest is H at 2.54)", "guest's_Bader_charge_e": 0.07, "cell's_moment_μB": 1.0, "guest's_Hirshfeld_moment_μB": 0.69, "highest_filled_level": {"over_the_film's_valence_edge_eV": 2.74, "share_on_the_guest": 0.6}, "lowest_empty_level": {"over_the_film's_valence_edge_eV": 3.86, "share_on_the_guest": 0.55}, "atoms_within_3.6_Å_of_the_guest_xyz": "H -2.06 -1.11 0.99; O -2.04 0.35 -1.90; H 0.18 2.54 -1.62; H 2.33 -0.93 -1.75; H 0.93 2.74 1.45; H 2.17 -1.98 1.67; H -0.01 -3.14 -1.42; Si -1.16 1.10 -3.08; H -0.07 0.75 3.42; H 1.38 -3.22 0.69; O 0.01 0.10 -3.58; H -3.12 1.62 0.73; C -2.67 -1.70 1.70"}}}, "+1": {"mean_from_its_crystal_eV": {"r²SCAN": 2.24, "r²SCAN+rVV10": 2.17, "PBEsol": 2.47}, "mean_from_the_free_atom_eV": {"r²SCAN": -0.63, "r²SCAN+rVV10": -1.0, "PBEsol": -0.62, "HSE06": -0.38, "DD-PBE0": -0.79}, "r²SCAN_lowest_sites": {"cell 1": {"from_its_crystal_eV": 2.0, "charge_correction_in_that_eV": 0.5, "film's_bonds_changed": "none", "neighbours_Å": "O 2.34, O 2.37, O 2.50, O 2.59", "guest's_Bader_charge_e": 0.72, "cell's_moment_μB": 0, "highest_filled_level": {"over_the_film's_valence_edge_eV": -0.61, "share_on_the_guest": 0.63}, "lowest_empty_level": {"over_the_film's_valence_edge_eV": 4.4, "share_on_the_guest": 0.34}, "atoms_within_3.6_Å_of_the_guest_xyz": "O -1.55 -0.06 1.76; O 2.05 0.28 -1.15; O -0.96 -1.45 -1.80; O 0.88 0.51 2.38; O 0.24 1.94 -1.93; O -2.14 0.85 -1.64; O 2.36 -1.78 0.42; Si -2.43 -0.75 -1.64; Si -0.63 0.50 3.01; Si 3.09 -0.42 -0.09; O 0.14 -3.06 0.81; Si 1.84 1.69 -1.98; O -3.01 -1.11 -0.17; Si -2.76 -1.13 1.44; Si -1.35 2.11 -2.28; Si 1.52 -3.10 -0.06; O 3.23 0.57 1.19; O 1.18 -2.94 -1.64"}, "cell 2": {"from_its_crystal_eV": 2.41, "charge_correction_in_that_eV": 0.49, "film's_bonds_changed": "none", "neighbours_Å": "H 2.01, O 2.40, O 2.40, O 2.55", "guest's_Bader_charge_e": 0.7, "cell's_moment_μB": 0, "lowest_empty_level": {"over_the_film's_valence_edge_eV": 3.67, "share_on_the_guest": 0.4}, "atoms_within_3.6_Å_of_the_guest_xyz": "H -1.20 1.29 0.97; O 2.14 -1.08 -0.10; O -1.32 -0.95 -1.76; O 0.42 2.24 -1.15; C -1.52 1.04 2.00; H -0.69 0.64 2.59; O 2.32 1.44 0.44; O 0.54 -2.71 -1.30; H -2.33 0.32 1.96; H 1.59 -0.05 -2.63; Si -0.14 -1.84 -2.51; Si 3.09 0.01 0.72; Si 2.02 2.46 -0.81; Si -2.42 0.20 -2.24; Si 2.01 -2.65 -0.59; H -3.10 1.41 -0.17; O -1.51 1.44 -2.78; H 1.98 -0.46 2.87; C 1.09 -0.73 -3.32"}, "cell 3": {"from_its_crystal_eV": 2.32, "charge_correction_in_that_eV": 0.49, "film's_bonds_changed": "none", "neighbours_Å": "O 2.42, O 2.46, O 2.48, O 2.49, O 2.65", "guest's_Bader_charge_e": 0.72, "cell's_moment_μB": 0, "lowest_empty_level": {"over_the_film's_valence_edge_eV": 3.89, "share_on_the_guest": 0.37}, "atoms_within_3.6_Å_of_the_guest_xyz": "O 2.14 1.06 0.37; O 1.08 -1.01 -1.96; O -2.08 0.98 0.93; O -1.26 -0.01 -2.15; H -1.23 -1.56 1.57; H 0.47 -1.34 2.11; O 0.11 2.25 1.40; C -0.54 -1.61 2.42; H -0.62 2.74 -1.04; Si -0.33 -1.19 -2.79; Si -1.36 1.94 2.06; Si 1.72 2.10 1.58; Si -2.17 1.34 -2.36; H -1.00 -3.07 -1.36"}}}, "+2": {"mean_from_its_crystal_eV": {"r²SCAN": 6.38, "r²SCAN+rVV10": 6.21, "PBEsol": 6.31}, "mean_from_the_free_atom_eV": {"r²SCAN": 3.51, "r²SCAN+rVV10": 3.04, "PBEsol": 3.22, "HSE06": 3.97, "DD-PBE0": 3.68}, "r²SCAN_lowest_sites": {"cell 1": {"from_its_crystal_eV": 6.09, "charge_correction_in_that_eV": 1.82, "film's_bonds_changed": "none", "neighbours_Å": "O 2.21, O 2.23, O 2.33, O 2.34", "guest's_Bader_charge_e": 0.99, "cell's_moment_μB": 1.0, "guest's_Hirshfeld_moment_μB": 0.34, "lowest_empty_level": {"over_the_film's_valence_edge_eV": -1.82, "share_on_the_guest": 0.48}, "atoms_within_3.6_Å_of_the_guest_xyz": "O 1.85 0.36 -1.16; O -1.58 0.06 1.57; O -0.96 -1.21 -1.74; O 0.80 0.69 2.09; O 0.12 2.06 -1.96; O 2.31 -1.70 0.35; O -2.26 1.01 -1.64; Si -0.67 0.62 2.85; O 0.06 -2.92 0.79; Si 3.03 -0.35 -0.19; Si -2.50 -0.59 -1.68; Si 1.72 1.81 -2.00; O -3.14 -1.01 -0.25; Si -2.86 -1.01 1.35; Si 1.45 -3.03 -0.08; O 3.23 0.64 1.08; O 1.08 -2.85 -1.66; Si -0.07 -2.29 -2.66; Si -1.47 2.27 -2.32; Si 2.42 0.92 2.47"}, "cell 2": {"from_its_crystal_eV": 6.41, "charge_correction_in_that_eV": 1.64, "film's_bonds_changed": {"broken": {"Si–C": 1}, "made": {"Si–O": 1}}, "neighbours_Å": "C 2.23, H 2.31, O 2.39, O 2.50, O 2.61", "guest's_Bader_charge_e": 0.7, "cell's_moment_μB": 1.0, "guest's_Hirshfeld_moment_μB": 0.28, "highest_filled_level": {"over_the_film's_valence_edge_eV": -1.34, "share_on_the_guest": 0.38}, "lowest_empty_level": {"over_the_film's_valence_edge_eV": 0.42, "share_on_the_guest": 0.29}, "atoms_within_3.6_Å_of_the_guest_xyz": "C 1.04 -0.93 1.74; H -1.83 0.05 1.41; O 0.39 2.12 -1.03; O 0.51 -1.15 -2.16; O -1.39 -2.07 -0.78; H 1.94 -1.26 1.24; H 1.12 -0.06 2.38; H 0.32 -1.68 2.03; C -2.75 -0.45 1.08; Si 2.04 2.05 -1.10; O 2.37 0.67 -1.93; H -2.07 0.82 -2.21; O 2.56 1.78 0.41; Si -0.69 -2.29 -2.24; H -3.27 0.20 0.38; H -2.69 1.73 -0.82; Si -2.54 -2.14 0.38; Si 1.71 -0.40 -2.95; C -2.30 1.82 -1.83; Si -0.82 2.92 -1.85"}, "cell 3": {"from_its_crystal_eV": 6.64, "charge_correction_in_that_eV": 1.85, "film's_bonds_changed": "none", "neighbours_Å": "O 2.20, O 2.23, O 2.27, O 2.28", "guest's_Bader_charge_e": 0.97, "cell's_moment_μB": 1.0, "guest's_Hirshfeld_moment_μB": 0.32, "lowest_empty_level": {"over_the_film's_valence_edge_eV": -1.97, "share_on_the_guest": 0.33}, "atoms_within_3.6_Å_of_the_guest_xyz": "O 1.93 0.43 0.98; O 0.70 -1.52 -1.48; O -1.47 -0.31 -1.70; O -0.22 1.46 1.74; O -2.45 0.34 1.31; H -1.47 2.41 -0.38; Si -0.75 -1.68 -2.30; Si 1.39 1.51 2.14; Si -1.72 1.27 2.45; Si 3.25 0.32 -0.06; H 0.16 -2.02 2.66; Si -2.69 0.81 -1.84; H -1.51 -2.19 2.06; H 2.29 1.30 -2.10; C -1.99 2.44 -1.34; O 3.16 -1.19 -0.66; Si 2.21 -2.27 -1.41"}}}}, "doubts": ["Some of these results are doubtful; see the notes after them."], "notes_on_the_results": {"doubts": ["At charge +2 in cell 1, in PBEsol, a hole lies in the film, or in a new bond between its anions.", "At charge +2 in cell 1, the program questions the state or energy in HSE06 (gap_may_close).", "At charge +2 in cell 3, the program questions the state or energy in HSE06 (gap_may_close).", "At charge +2, the cells' sites rank quite differently in HSE06 and DD-PBE0 than in r²SCAN, so the mean there is probably too high, and its levels unsure."]}, "run_times": ["the guest's starting places, by geometry alone, 3 runs: 30 to 61 s each on 4 vCPUs (Intel Xeon).", "relaxations with a learned potential, and not DFT, 24 runs (144 atoms): 7 to 39 s each on one shared H100.", "relaxations at each charge, in r²SCAN at the searches' cutoff, in our DFT code, 3 runs (144 atoms): 82 to 116 s each on one H100.", "single points in r²SCAN, then r²SCAN+rVV10, then PBEsol, with the search for lower states, in our DFT code, 15 runs (143 to 144 atoms): 48 to 271 s each on 8 vCPUs (AMD EPYC, AMD EPYC 9755, Intel Xeon).", "single points in HSE06, then DD-PBE0, with the search for lower states, in our DFT code, 3 runs (143 atoms): 13 to 17 s each on one H200.", "single points in HSE06, then DD-PBE0, with the search for lower states, in our DFT code, 12 runs (144 atoms): 15 to 42 s each on one H100.", "relaxations of the film with the guest taken out, in r²SCAN at the searches' cutoff, in our DFT code, 3 runs (143 atoms): 232 to 468 s each on 4 vCPUs (AMD EPYC 9755).", "the free atom in r²SCAN, in our DFT code (1 atoms): 19 s on 8 vCPUs (AMD EPYC).", "the free atom in r²SCAN+rVV10, in our DFT code (1 atoms): 20 s on 8 vCPUs (AMD EPYC).", "the free atom in PBEsol, in our DFT code (1 atoms): 10 s on 8 vCPUs (AMD EPYC).", "the free atom in HSE06, in our DFT code (1 atoms): 25 s on 8 vCPUs (AMD EPYC).", "the free atom in DD-PBE0, in our DFT code (1 atoms): 43 s on 8 vCPUs (AMD EPYC).", "the guest's own crystal, relaxed in r²SCAN, in our DFT code (1 atoms): 9 s on 8 vCPUs (AMD EPYC).", "the guest's own crystal, relaxed in r²SCAN+rVV10, in our DFT code (1 atoms): 10 s on 8 vCPUs (AMD EPYC).", "the guest's own crystal, relaxed in PBEsol, in our DFT code (1 atoms): 7 s on 8 vCPUs (AMD EPYC)."]}